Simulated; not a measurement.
{"formula": "NbV2Co9", "space_group": "P4/mmm", "property": "magnetic ground state among collinear orders", "method": {"name": "r²SCAN", "program": "dft", "known_error": "On metals of V to Ni other than oxides and halides in our tests, it told rightly whether a magnet has a net moment or is an antiferromagnet in 82 of 96, made strong magnets' net moments 14% too large on average, and gave moments to 13 of 22 that have no magnetic order. Its competing phases and elements may have used any of our builds. Put on one zero, their energies agreed within 0.13 meV per atom in nine of ten, but about one magnetic run in fifty ended in another state."}, "notes": ["The moments are spins alone, and a site's is that within a sphere whose radius is about 0.4 of its atom's shortest bond.", "A label such as Co1 counts that element's sites, in the structure's order.", "Moments that are too large can reverse the polarisation's sign, as they do in iron.", "r²SCAN puts the magnetic metals Cr, Fe and Co too low in energy beside many of their compounds, so one that has been made can seem unstable, most of all where that element is among its competing phases.", "In our tests r²SCAN made most magnetic metals' net moments too large, a few by over half. A weak moment can be several times too large, and even a large one may not be real."], "caution": "Some of these results are doubtful; see the notes after them.", "values": {"magnetic_order": "ferrimagnetic", "kind_of_order_is_decided_in_this_method": true, "net_moment_μB_per_formula_unit": 5.51, "magnetisation_T": 0.48, "site_moments_μB": {"Nb": -0.33, "V": -1.1, "Co1": 0.76, "Co2": 1.2, "Co3": 1.34, "Co4": 0.89}, "spin_polarisation_at_fermi_level_percent": -91, "list_of_orders": [{"order": "the ground state's order (spins opposed in all of the Co4–V pairs at 2.44 Å, none of the Co2–Co3 pairs at 2.47 Å and none of the Co2–Co4 pairs at 3.41 Å)", "energy_meV_per_magnetic_atom": 0}, {"order": "spins opposed in half of the Co4–V pairs at 2.44 Å, none of the Co2–Co3 pairs at 2.47 Å and half of the Co2–Co4 pairs at 3.41 Å (0.3 to 0.9 μB on V)", "energy_meV_per_magnetic_atom": 31}, {"order": "spins opposed in all of the Co4–V pairs at 2.44 Å, half of the Co2–Co3 pairs at 2.47 Å and half of the Co2–Co4 pairs at 3.41 Å (0.8 μB on only half of the V)", "energy_meV_per_magnetic_atom": 34}]}, "structure": {"cell": {"a": 3.575, "c": 10.522}, "sites": [["Nb", "1a", 0, 0, 0], ["V", "2g", 0, 0, 0.334], ["Co", "1c", 0.5, 0.5, 0], ["Co", "2e", 0, 0.5, 0.5], ["Co", "2h", 0.5, 0.5, 0.3381], ["Co", "4i", 0, 0.5, 0.1763]], "relaxed_in": "r²SCAN", "starting_structure": "a calculated one from the Alexandria database"}, "ground_state": {"method": "r²SCAN", "program": "dft", "energy_above_hull_meV_per_atom": 48}, "notes_on_the_results": {"notes": ["By their coarse meshes of k-points, the list's energies can be several meV off.", "The polarisation is averaged over about 0.1 eV, and is negative since it favours the minority spin.", "Spins are opposed in all of the Co4–V pairs at 2.44 Å and in none of the Co2–Co3 pairs at 2.47 Å.", "This is the lowest state found from 71 collinear starts. The list's distances and energies, per V or Co atom, are from rougher runs with fewer k-points, on the structure relaxed from parallel spins. Some spins of a parallel start turned over by themselves, so there is no relaxed parallel state to compare with. The list leaves out further states, from +53 up."]}}